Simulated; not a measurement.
{"material": "amorphous Zr₀.₇Nb₀.₃O₂.₁₅ on 4H-SiC", "family": "amorphous insulators on GaN and silicon carbide", "design": {"channel": "4H-SiC", "host": "Zr", "guest": "Nb", "share": 0.3, "nitrogen": 0}, "what": "one periodic stack of amorphous Zr₀.₇Nb₀.₃O₂.₁₅ and 4H-SiC(0001), with two interfaces", "formula": "Nb8Zr19C120H24O70Si120", "method": "Quenched from the melt with the learned potential PET-MAD, and partly relaxed in r²SCAN with the channel's inner planes held. The barriers use this stack's line-up, HSE06 edges for the channel, and dielectric-dependent PBE0 edges for the vibrating glass. The channel is two mirrored halves, whose backs are capped with hydrogen and face each other across a gap.", "check_against_measurements": {"summary": "Barriers for holes were compared with 18 photoemission values from three groups, mostly of simple oxides on GaN. A change of insulator within one group's values was 0.63 eV off, against 1.03 eV for predicting no change, but among the metal oxides alone it was hardly better than predicting no change. Barriers for electrons failed the same check (1.6 eV off, no better than no change), and oxynitrides, the interface's own dipole and the other properties are unchecked.", "properties": {"barrier for holes": {"bar": "missed, with an error in a change of 0.63 eV, where 0.5 was allowed and predicting no change gives 1.03", "least_change_taken_as_resolved": "0.65 eV"}}, "failed": {"barrier for electrons": "an error in a change of 1.63 eV, against a bar of 0.50 and 1.60 for predicting no change"}}, "known_limit": "Against 12 measured cases on GaN and SiC, ten of this method's conduction edges were within about 0.8 eV, as often high as low. MgO's was about 3 eV too low, and that of an oxide of Al and Ti 1.5 eV too high. So a change in the barrier for electrons between insulators was no better than predicting none.", "caveats": ["By our own rule, a cell is partly crystallised if its cations' strongest Bragg peak is over half a perfect crystal's. Glassy ones have 0.15 to 0.4 of it, and some lie between.", "The hybrid's gaps of these glasses can miss those of real films by about 2 eV either way. Silica's is 9.9 eV against a measured 8.9 (Afanas'ev and Stesmans, 2000), and MgO's barriers on GaN are 2.3 eV for holes and 0.1 for electrons, against a measured 1.2 and 2.8 (Supardan and colleagues, 2019)."], "quench_ps": 13.8, "partly_crystallised": false, "strongest_bragg_peak_of_the_cations": 0.385, "barriers_ev": {"electrons": -0.044, "holes": 1.96}, "r2scan_gap_at_one_k_point_ev": 2.24, "largest_force_left_ev_angstrom": 0.103, "structure_from_learned_potential": {"lattice_angstrom": [[9.228, 5.328, 0.0], [-9.228, 5.328, 0.0], [0.0, 0.0, 43.618]], "sites_fractional": [["Si", 0.0026, 0.5004, 0.6302], ["Si", 0.1713, 0.8357, 0.628], ["Si", 0.0051, 0.0019, 0.6278], ["Si", 0.1732, 0.3371, 0.6278], ["Si", 0.3366, 0.6667, 0.6281], ["Si", 0.3376, 0.1707, 0.6293], ["Si", 0.5046, 0.5026, 0.6284], ["Si", 0.6727, 0.8359, 0.6275], ["Si", 0.5057, 0.0024, 0.6281], ["Si", 0.6743, 0.3371, 0.6285], ["Si", 0.8404, 0.6702, 0.6297], ["Si", 0.837, 0.1678, 0.6274], ["C", 0.1693, 0.6663, 0.6146], ["C", 0.3385, 0.0038, 0.6145], ["C", 0.1712, 0.1694, 0.614], ["C", 0.3389, 0.5028, 0.6134], ["C", 0.5036, 0.834, 0.614], ["C", 0.5052, 0.336, 0.6147], ["C", 0.6717, 0.6683, 0.6145], ["C", 0.8373, 0.0014, 0.6133], ["C", 0.6701, 0.1686, 0.6137], ["C", 0.8395, 0.5038, 0.6145], ["C", 0.0045, 0.8348, 0.6137], ["C", 0.0045, 0.3358, 0.6145], ["Si", 0.1665, 0.666, 0.571], ["Si", 0.3342, 0.001, 0.5709], ["Si", 0.1674, 0.167, 0.5707], ["Si", 0.3343, 0.5006, 0.5704], ["Si", 0.5004, 0.8332, 0.5706], ["Si", 0.5008, 0.3338, 0.571], ["Si", 0.6675, 0.6667, 0.5708], ["Si", 0.8338, 0.0001, 0.5703], ["Si", 0.6669, 0.167, 0.5705], ["Si", 0.8348, 0.501, 0.5711], ["Si", 0.0005, 0.8332, 0.5707], ["Si", 0.0007, 0.3341, 0.5709], ["C", 0.1667, 0.5, 0.5562], ["C", 0.3333, 0.8333, 0.5562], ["C", 0.1667, 1.0, 0.5562], ["C", 0.3333, 0.3333, 0.5562], ["C", 0.5, 0.6667, 0.5562], ["C", 0.5, 0.1667, 0.5562], ["C", 0.6667, 0.5, 0.5562], ["C", 0.8333, 0.8333, 0.5562], ["C", 0.6667, 1.0, 0.5562], ["C", 0.8333, 0.3333, 0.5562], ["C", 0.0, 0.6667, 0.5562], ["C", 0.0, 0.1667, 0.5562], ["Si", 0.1667, 0.5, 0.5128], ["Si", 0.3333, 0.8333, 0.5128], ["Si", 0.1667, 1.0, 0.5128], ["Si", 0.3333, 0.3333, 0.5128], ["Si", 0.5, 0.6667, 0.5128], ["Si", 0.5, 0.1667, 0.5128], ["Si", 0.6667, 0.5, 0.5128], ["Si", 0.8333, 0.8333, 0.5128], ["Si", 0.6667, 1.0, 0.5128], ["Si", 0.8333, 0.3333, 0.5128], ["Si", 0.0, 0.6667, 0.5128], ["Si", 0.0, 0.1667, 0.5128], ["C", 0.1667, 0.6667, 0.4984], ["C", 0.3333, 0.0, 0.4984], ["C", 0.1667, 0.1667, 0.4984], ["C", 0.3333, 0.5, 0.4984], ["C", 0.5, 0.8333, 0.4984], ["C", 0.5, 0.3333, 0.4984], ["C", 0.6667, 0.6667, 0.4984], ["C", 0.8333, 0.0, 0.4984], ["C", 0.6667, 0.1667, 0.4984], ["C", 0.8333, 0.5, 0.4984], ["C", 0.0, 0.8333, 0.4984], ["C", 0.0, 0.3333, 0.4984], ["Si", 0.1667, 0.6667, 0.4551], ["Si", 0.3333, 0.0, 0.4551], ["Si", 0.1667, 0.1667, 0.4551], ["Si", 0.3333, 0.5, 0.4551], ["Si", 0.5, 0.8333, 0.4551], ["Si", 0.5, 0.3333, 0.4551], ["Si", 0.6667, 0.6667, 0.4551], ["Si", 0.8333, 0.0, 0.4551], ["Si", 0.6667, 0.1667, 0.4551], ["Si", 0.8333, 0.5, 0.4551], ["Si", 0.0, 0.8333, 0.4551], ["Si", 0.0, 0.3333, 0.4551], ["C", 1.0, 0.5, 0.4408], ["C", 0.1667, 0.8333, 0.4408], ["C", 0.0, 0.0, 0.4408], ["C", 0.1667, 0.3333, 0.4408], ["C", 0.3333, 0.6667, 0.4408], ["C", 0.3333, 0.1667, 0.4408], ["C", 0.5, 0.5, 0.4408], ["C", 0.6667, 0.8333, 0.4408], ["C", 0.5, 1.0, 0.4408], ["C", 0.6667, 0.3333, 0.4408], ["C", 0.8333, 0.6667, 0.4408], ["C", 0.8333, 0.1667, 0.4408], ["Si", 1.0, 0.5, 0.3974], ["Si", 0.1667, 0.8333, 0.3974], ["Si", 0.0, 0.0, 0.3974], ["Si", 0.1667, 0.3333, 0.3974], ["Si", 0.3333, 0.6667, 0.3974], ["Si", 0.3333, 0.1667, 0.3974], ["Si", 0.5, 0.5, 0.3974], ["Si", 0.6667, 0.8333, 0.3974], ["Si", 0.5, 1.0, 0.3974], ["Si", 0.6667, 0.3333, 0.3974], ["Si", 0.8333, 0.6667, 0.3974], ["Si", 0.8333, 0.1667, 0.3974], ["C", 0.1667, 0.6667, 0.3829], ["C", 0.3333, 0.0, 0.3829], ["C", 0.1667, 0.1667, 0.3829], ["C", 0.3333, 0.5, 0.3829], ["C", 0.5, 0.8333, 0.3829], ["C", 0.5, 0.3333, 0.3829], ["C", 0.6667, 0.6667, 0.3829], ["C", 0.8333, 0.0, 0.3829], ["C", 0.6667, 0.1667, 0.3829], ["C", 0.8333, 0.5, 0.3829], ["C", 0.0, 0.8333, 0.3829], ["C", 0.0, 0.3333, 0.3829], ["H", 0.1667, 0.6667, 0.3584], ["H", 0.3333, 0.0, 0.3584], ["H", 0.1667, 0.1667, 0.3584], ["H", 0.3333, 0.5, 0.3584], ["H", 0.5, 0.8333, 0.3584], ["H", 0.5, 0.3333, 0.3584], ["H", 0.6667, 0.6667, 0.3584], ["H", 0.8333, 0.0, 0.3584], ["H", 0.6667, 0.1667, 0.3584], ["H", 0.8333, 0.5, 0.3584], ["H", 0.0, 0.8333, 0.3584], ["H", 0.0, 0.3333, 0.3584], ["Si", 0.9995, 0.5016, 0.9989], ["Si", 0.1644, 0.833, 0.9985], ["Si", 0.0033, 0.0044, 0.0012], ["Si", 0.1652, 0.3371, 0.9992], ["Si", 0.3366, 0.6693, 0.9986], ["Si", 0.3312, 0.1663, 0.0028], ["Si", 0.4983, 0.4966, 0.9998], ["Si", 0.6723, 0.8385, 0.9977], ["Si", 0.4963, 0.0005, 0.9983], ["Si", 0.6639, 0.3353, 0.0001], ["Si", 0.8345, 0.6685, 0.0002], ["Si", 0.8346, 0.1708, 0.0004], ["C", 0.1677, 0.6677, 0.0131], ["C", 0.3303, 0.998, 0.0145], ["C", 0.1673, 0.1721, 0.015], ["C", 0.3339, 0.5015, 0.0137], ["C", 0.5029, 0.8363, 0.0126], ["C", 0.4992, 0.3337, 0.0156], ["C", 0.6654, 0.6673, 0.0129], ["C", 0.8344, 0.0033, 0.0144], ["C", 0.6646, 0.1674, 0.0132], ["C", 0.8329, 0.5003, 0.014], ["C", 0.0008, 0.835, 0.0146], ["C", 0.0004, 0.3369, 0.0144], ["Si", 0.1668, 0.6668, 0.057], ["Si", 0.3326, 0.9989, 0.0577], ["Si", 0.1666, 0.1681, 0.058], ["Si", 0.3333, 0.5003, 0.0573], ["Si", 0.5008, 0.834, 0.0568], ["Si", 0.5002, 0.3338, 0.0583], ["Si", 0.6662, 0.667, 0.057], ["Si", 0.833, 0.0003, 0.0576], ["Si", 0.666, 0.1665, 0.0572], ["Si", 0.8335, 0.4999, 0.0575], ["Si", 0.0004, 0.8334, 0.0577], ["Si", 0.0004, 0.3342, 0.0576], ["C", 0.1667, 0.5, 0.072], ["C", 0.3333, 0.8333, 0.072], ["C", 0.1667, 1.0, 0.072], ["C", 0.3333, 0.3333, 0.072], ["C", 0.5, 0.6667, 0.072], ["C", 0.5, 0.1667, 0.072], ["C", 0.6667, 0.5, 0.072], ["C", 0.8333, 0.8333, 0.072], ["C", 0.6667, 1.0, 0.072], ["C", 0.8333, 0.3333, 0.072], ["C", 0.0, 0.6667, 0.072], ["C", 0.0, 0.1667, 0.072], ["Si", 0.1667, 0.5, 0.1154], ["Si", 0.3333, 0.8333, 0.1154], ["Si", 0.1667, 1.0, 0.1154], ["Si", 0.3333, 0.3333, 0.1154], ["Si", 0.5, 0.6667, 0.1154], ["Si", 0.5, 0.1667, 0.1154], ["Si", 0.6667, 0.5, 0.1154], ["Si", 0.8333, 0.8333, 0.1154], ["Si", 0.6667, 1.0, 0.1154], ["Si", 0.8333, 0.3333, 0.1154], ["Si", 0.0, 0.6667, 0.1154], ["Si", 0.0, 0.1667, 0.1154], ["C", 0.1667, 0.6667, 0.1299], ["C", 0.3333, 0.0, 0.1299], ["C", 0.1667, 0.1667, 0.1299], ["C", 0.3333, 0.5, 0.1299], ["C", 0.5, 0.8333, 0.1299], ["C", 0.5, 0.3333, 0.1299], ["C", 0.6667, 0.6667, 0.1299], ["C", 0.8333, 0.0, 0.1299], ["C", 0.6667, 0.1667, 0.1299], ["C", 0.8333, 0.5, 0.1299], ["C", 0.0, 0.8333, 0.1299], ["C", 0.0, 0.3333, 0.1299], ["Si", 0.1667, 0.6667, 0.1732], ["Si", 0.3333, 0.0, 0.1732], ["Si", 0.1667, 0.1667, 0.1732], ["Si", 0.3333, 0.5, 0.1732], ["Si", 0.5, 0.8333, 0.1732], ["Si", 0.5, 0.3333, 0.1732], ["Si", 0.6667, 0.6667, 0.1732], ["Si", 0.8333, 0.0, 0.1732], ["Si", 0.6667, 0.1667, 0.1732], ["Si", 0.8333, 0.5, 0.1732], ["Si", 0.0, 0.8333, 0.1732], ["Si", 0.0, 0.3333, 0.1732], ["C", 1.0, 0.5, 0.1875], ["C", 0.1667, 0.8333, 0.1875], ["C", 0.0, 0.0, 0.1875], ["C", 0.1667, 0.3333, 0.1875], ["C", 0.3333, 0.6667, 0.1875], ["C", 0.3333, 0.1667, 0.1875], ["C", 0.5, 0.5, 0.1875], ["C", 0.6667, 0.8333, 0.1875], ["C", 0.5, 1.0, 0.1875], ["C", 0.6667, 0.3333, 0.1875], ["C", 0.8333, 0.6667, 0.1875], ["C", 0.8333, 0.1667, 0.1875], ["Si", 1.0, 0.5, 0.2309], ["Si", 0.1667, 0.8333, 0.2309], ["Si", 0.0, 0.0, 0.2309], ["Si", 0.1667, 0.3333, 0.2309], ["Si", 0.3333, 0.6667, 0.2309], ["Si", 0.3333, 0.1667, 0.2309], ["Si", 0.5, 0.5, 0.2309], ["Si", 0.6667, 0.8333, 0.2309], ["Si", 0.5, 1.0, 0.2309], ["Si", 0.6667, 0.3333, 0.2309], ["Si", 0.8333, 0.6667, 0.2309], ["Si", 0.8333, 0.1667, 0.2309], ["C", 0.1667, 0.6667, 0.2454], ["C", 0.3333, 0.0, 0.2454], ["C", 0.1667, 0.1667, 0.2454], ["C", 0.3333, 0.5, 0.2454], ["C", 0.5, 0.8333, 0.2454], ["C", 0.5, 0.3333, 0.2454], ["C", 0.6667, 0.6667, 0.2454], ["C", 0.8333, 0.0, 0.2454], ["C", 0.6667, 0.1667, 0.2454], ["C", 0.8333, 0.5, 0.2454], ["C", 0.0, 0.8333, 0.2454], ["C", 0.0, 0.3333, 0.2454], ["H", 0.1667, 0.6667, 0.2699], ["H", 0.3333, 0.0, 0.2699], ["H", 0.1667, 0.1667, 0.2699], ["H", 0.3333, 0.5, 0.2699], ["H", 0.5, 0.8333, 0.2699], ["H", 0.5, 0.3333, 0.2699], ["H", 0.6667, 0.6667, 0.2699], ["H", 0.8333, 0.0, 0.2699], ["H", 0.6667, 0.1667, 0.2699], ["H", 0.8333, 0.5, 0.2699], ["H", 0.0, 0.8333, 0.2699], ["H", 0.0, 0.3333, 0.2699], ["Zr", 0.0834, 0.7326, 0.7513], ["O", 0.9931, 0.5007, 0.9606], ["O", 0.3249, 0.1964, 0.7376], ["O", 0.6919, 0.6954, 0.7169], ["O", 0.4905, 0.1759, 0.7794], ["O", 0.4135, 0.6437, 0.894], ["O", 0.1422, 0.2781, 0.7185], ["O", 0.018, 0.6715, 0.7981], ["O", 0.3332, 0.1667, 0.9652], ["O", 0.1635, 0.7182, 0.9046], ["Zr", 0.8712, 0.9529, 0.9312], ["Zr", 0.5728, 0.8363, 0.8691], ["Zr", 0.7587, 0.1378, 0.8139], ["O", 0.3332, 0.5434, 0.8365], ["O", 0.2799, 0.0596, 0.8319], ["O", 0.3181, 0.3298, 0.8039], ["O", 0.2598, 0.7735, 0.8431], ["O", 0.6988, 0.8532, 0.9604], ["O", 0.8032, 0.5402, 0.8412], ["Zr", 0.8964, 0.8514, 0.6974], ["O", 0.6951, 0.346, 0.6653], ["Zr", 0.331, 0.8367, 0.6933], ["O", 0.9483, 0.1553, 0.9118], ["O", 0.3191, 0.0795, 0.9096], ["O", 0.8751, 0.5574, 0.7478], ["Nb", 0.5343, 0.6701, 0.697], ["Nb", 0.9734, 0.3194, 0.9305], ["O", 0.0712, 0.0872, 0.7744], ["Zr", 0.793, 0.4043, 0.7056], ["O", 0.8469, 0.6701, 0.9632], ["Zr", 0.9829, 0.189, 0.753], ["Zr", 0.1376, 0.459, 0.7002], ["O", 0.7972, 0.5776, 0.8993], ["O", 0.3378, 0.6661, 0.6665], ["O", 0.158, 0.8214, 0.9604], ["O", 0.1957, 0.2527, 0.8585], ["O", 0.7565, 0.879, 0.8892], ["O", 0.9466, 0.1704, 0.8284], ["O", 0.0034, 0.9948, 0.6647], ["Zr", 0.2197, 0.5998, 0.8718], ["O", 0.0023, 0.4916, 0.6685], ["O", 0.8479, 0.189, 0.9629], ["Zr", 0.7019, 0.0296, 0.6972], ["O", 0.6135, 0.9491, 0.8314], ["Nb", 0.8101, 0.5182, 0.7945], ["Zr", 0.3345, 0.201, 0.8707], ["O", 0.3773, 0.9823, 0.7256], ["O", 0.8563, 0.0086, 0.7176], ["O", 0.8286, 0.1586, 0.6646], ["O", 0.1874, 0.6635, 0.7222], ["O", 0.0639, 0.4501, 0.8462], ["O", 0.6755, 0.1852, 0.719], ["O", 0.3465, 0.6657, 0.9609], ["O", 0.3664, 0.521, 0.7156], ["Zr", 0.8288, 0.7402, 0.8711], ["O", 0.9504, 0.3592, 0.7225], ["O", 0.4816, 0.4704, 0.9615], ["O", 0.5795, 0.2709, 0.9025], ["O", 0.4787, 0.9189, 0.8953], ["O", 0.0058, 0.8385, 0.845], ["O", 0.6782, 0.8377, 0.6659], ["O", 0.7282, 0.2459, 0.8516], ["Zr", 0.3435, 0.5152, 0.932], ["O", 0.1603, 0.3522, 0.9611], ["O", 0.8476, 0.6805, 0.6672], ["O", 0.9598, 0.8409, 0.9109], ["O", 0.0139, 0.0144, 0.9644], ["Nb", 0.1629, 0.8508, 0.8238], ["O", 0.187, 0.8386, 0.6651], ["O", 0.6375, 0.6867, 0.8484], ["Nb", 0.1326, 0.3412, 0.8246], ["O", 0.3846, 0.3592, 0.9098], ["O", 0.52, 0.8312, 0.7123], ["Nb", 0.7314, 0.3858, 0.8746], ["Zr", 0.9734, 0.6616, 0.9307], ["O", 0.5235, 0.3646, 0.8532], ["O", 0.0922, 0.3601, 0.7835], ["O", 0.0407, 0.8501, 0.725], ["Zr", 0.3334, 0.3153, 0.6994], ["O", 0.7855, 0.1064, 0.7705], ["O", 0.1915, 0.3547, 0.6651], ["O", 0.476, 0.9965, 0.9611], ["O", 0.2129, 0.9112, 0.7811], ["Nb", 0.4742, 0.2861, 0.9368], ["Zr", 0.3372, 0.911, 0.9253], ["Zr", 0.4988, 0.5013, 0.8256], ["O", 0.6413, 0.3372, 0.9626], ["Nb", 0.5004, 0.1757, 0.7382], ["O", 0.6398, 0.5284, 0.791], ["Zr", 0.269, 0.1404, 0.7845], ["O", 0.5105, 0.991, 0.6659], ["O", 0.5846, 0.3654, 0.719], ["O", 0.4998, 0.5079, 0.6666], ["O", 0.3385, 0.1866, 0.6667], ["O", 0.7786, 0.3391, 0.7951], ["O", 0.8802, 0.3927, 0.9047], ["O", 0.1548, 0.4514, 0.9089]]}, "structure_after_r2scan": {"lattice_angstrom": [[9.228, 5.328, 0.0], [-9.228, 5.328, 0.0], [0.0, 0.0, 43.618]], "sites_fractional": [["Si", 0.0004, 0.4983, 0.6296], ["Si", 0.1678, 0.8337, 0.6277], ["Si", 0.0022, 1.0, 0.628], ["Si", 0.1696, 0.3345, 0.6278], ["Si", 0.3337, 0.6649, 0.6278], ["Si", 0.3346, 0.1688, 0.6293], ["Si", 0.5011, 0.5004, 0.6283], ["Si", 0.6694, 0.8338, 0.6275], ["Si", 0.5014, 0.9998, 0.6282], ["Si", 0.6711, 0.3352, 0.6285], ["Si", 0.8367, 0.6679, 0.6294], ["Si", 0.8334, 0.1655, 0.6276], ["C", 0.167, 0.6652, 0.6143], ["C", 0.3354, 0.0022, 0.6145], ["C", 0.1683, 0.1675, 0.6141], ["C", 0.3354, 0.5005, 0.6135], ["C", 0.5012, 0.8326, 0.614], ["C", 0.5025, 0.3343, 0.6148], ["C", 0.6685, 0.6665, 0.6145], ["C", 0.8348, 0.9997, 0.6136], ["C", 0.6669, 0.1667, 0.6139], ["C", 0.8366, 0.5019, 0.6145], ["C", 0.0017, 0.8333, 0.6138], ["C", 0.0013, 0.333, 0.6144], ["Si", 0.1662, 0.6659, 0.5708], ["Si", 0.3338, 0.0008, 0.5709], ["Si", 0.1669, 0.1666, 0.5708], ["Si", 0.3337, 0.5002, 0.5704], ["Si", 0.5001, 0.833, 0.5706], ["Si", 0.5003, 0.3334, 0.571], ["Si", 0.667, 0.6664, 0.5708], ["Si", 0.8335, 0.9998, 0.5705], ["Si", 0.6663, 0.1666, 0.5706], ["Si", 0.8343, 0.5007, 0.571], ["Si", 0.0001, 0.833, 0.5707], ["Si", 0.0002, 0.3333, 0.5708], ["C", 0.1667, 0.5, 0.5562], ["C", 0.3333, 0.8333, 0.5562], ["C", 0.1667, 1.0, 0.5562], ["C", 0.3333, 0.3333, 0.5562], ["C", 0.5, 0.6667, 0.5562], ["C", 0.5, 0.1667, 0.5562], ["C", 0.6667, 0.5, 0.5562], ["C", 0.8333, 0.8333, 0.5562], ["C", 0.6667, 1.0, 0.5562], ["C", 0.8333, 0.3333, 0.5562], ["C", 0.0, 0.6667, 0.5562], ["C", 0.0, 0.1667, 0.5562], ["Si", 0.1667, 0.5, 0.5128], ["Si", 0.3333, 0.8333, 0.5128], ["Si", 0.1667, 1.0, 0.5128], ["Si", 0.3333, 0.3333, 0.5128], ["Si", 0.5, 0.6667, 0.5128], ["Si", 0.5, 0.1667, 0.5128], ["Si", 0.6667, 0.5, 0.5128], ["Si", 0.8333, 0.8333, 0.5128], ["Si", 0.6667, 1.0, 0.5128], ["Si", 0.8333, 0.3333, 0.5128], ["Si", 0.0, 0.6667, 0.5128], ["Si", 0.0, 0.1667, 0.5128], ["C", 0.1667, 0.6667, 0.4984], ["C", 0.3333, 0.0, 0.4984], ["C", 0.1667, 0.1667, 0.4984], ["C", 0.3333, 0.5, 0.4984], ["C", 0.5, 0.8333, 0.4984], ["C", 0.5, 0.3333, 0.4984], ["C", 0.6667, 0.6667, 0.4984], ["C", 0.8333, 0.0, 0.4984], ["C", 0.6667, 0.1667, 0.4984], ["C", 0.8333, 0.5, 0.4984], ["C", 0.0, 0.8333, 0.4984], ["C", 0.0, 0.3333, 0.4984], ["Si", 0.1667, 0.6667, 0.4551], ["Si", 0.3333, 0.0, 0.4551], ["Si", 0.1667, 0.1667, 0.4551], ["Si", 0.3333, 0.5, 0.4551], ["Si", 0.5, 0.8333, 0.4551], ["Si", 0.5, 0.3333, 0.4551], ["Si", 0.6667, 0.6667, 0.4551], ["Si", 0.8333, 0.0, 0.4551], ["Si", 0.6667, 0.1667, 0.4551], ["Si", 0.8333, 0.5, 0.4551], ["Si", 0.0, 0.8333, 0.4551], ["Si", 0.0, 0.3333, 0.4551], ["C", 1.0, 0.5, 0.4408], ["C", 0.1667, 0.8333, 0.4408], ["C", 0.0, 0.0, 0.4408], ["C", 0.1667, 0.3333, 0.4408], ["C", 0.3333, 0.6667, 0.4408], ["C", 0.3333, 0.1667, 0.4408], ["C", 0.5, 0.5, 0.4408], ["C", 0.6667, 0.8333, 0.4408], ["C", 0.5, 1.0, 0.4408], ["C", 0.6667, 0.3333, 0.4408], ["C", 0.8333, 0.6667, 0.4408], ["C", 0.8333, 0.1667, 0.4408], ["Si", 1.0, 0.5, 0.3974], ["Si", 0.1667, 0.8333, 0.3974], ["Si", 0.0, 0.0, 0.3974], ["Si", 0.1667, 0.3333, 0.3974], ["Si", 0.3333, 0.6667, 0.3974], ["Si", 0.3333, 0.1667, 0.3974], ["Si", 0.5, 0.5, 0.3974], ["Si", 0.6667, 0.8333, 0.3974], ["Si", 0.5, 1.0, 0.3974], ["Si", 0.6667, 0.3333, 0.3974], ["Si", 0.8333, 0.6667, 0.3974], ["Si", 0.8333, 0.1667, 0.3974], ["C", 0.1667, 0.6667, 0.3829], ["C", 0.3333, 0.0, 0.3829], ["C", 0.1667, 0.1667, 0.3829], ["C", 0.3333, 0.5, 0.3829], ["C", 0.5, 0.8333, 0.3829], ["C", 0.5, 0.3333, 0.3829], ["C", 0.6667, 0.6667, 0.3829], ["C", 0.8333, 0.0, 0.3829], ["C", 0.6667, 0.1667, 0.3829], ["C", 0.8333, 0.5, 0.3829], ["C", 0.0, 0.8333, 0.3829], ["C", 0.0, 0.3333, 0.3829], ["H", 0.1667, 0.6667, 0.3584], ["H", 0.3333, 0.0, 0.3584], ["H", 0.1667, 0.1667, 0.3584], ["H", 0.3333, 0.5, 0.3584], ["H", 0.5, 0.8333, 0.3584], ["H", 0.5, 0.3333, 0.3584], ["H", 0.6667, 0.6667, 0.3584], ["H", 0.8333, 0.0, 0.3584], ["H", 0.6667, 0.1667, 0.3584], ["H", 0.8333, 0.5, 0.3584], ["H", 0.0, 0.8333, 0.3584], ["H", 0.0, 0.3333, 0.3584], ["Si", 0.9964, 0.4975, 0.9991], ["Si", 0.1607, 0.8287, 0.9987], ["Si", 0.0009, 0.001, 0.0011], ["Si", 0.1617, 0.333, 0.9995], ["Si", 0.3336, 0.6663, 0.9986], ["Si", 0.3304, 0.1639, 0.0022], ["Si", 0.4972, 0.4972, 0.0006], ["Si", 0.6692, 0.8356, 0.9984], ["Si", 0.4929, 0.9969, 0.9978], ["Si", 0.665, 0.3352, 0.0011], ["Si", 0.8322, 0.6671, 0.0008], ["Si", 0.8311, 0.1672, 0.0011], ["C", 0.1653, 0.6645, 0.0131], ["C", 0.328, 0.9958, 0.0141], ["C", 0.1663, 0.169, 0.0145], ["C", 0.3312, 0.4989, 0.0138], ["C", 0.5002, 0.8338, 0.0127], ["C", 0.4977, 0.3323, 0.0154], ["C", 0.6638, 0.6658, 0.0136], ["C", 0.8328, 0.0008, 0.0146], ["C", 0.6616, 0.1648, 0.0133], ["C", 0.8325, 0.4999, 0.0146], ["C", 0.9989, 0.833, 0.0148], ["C", 0.9977, 0.3336, 0.0147], ["Si", 0.1664, 0.6661, 0.057], ["Si", 0.332, 0.9984, 0.0575], ["Si", 0.1665, 0.1674, 0.0579], ["Si", 0.3328, 0.4998, 0.0574], ["Si", 0.5002, 0.8336, 0.0567], ["Si", 0.4996, 0.3334, 0.0583], ["Si", 0.6659, 0.6666, 0.0574], ["Si", 0.8329, 0.9998, 0.0577], ["Si", 0.6652, 0.1658, 0.0573], ["Si", 0.8336, 0.4999, 0.0578], ["Si", 0.0002, 0.8332, 0.0577], ["Si", 0.9999, 0.3338, 0.0577], ["C", 0.1667, 0.5, 0.072], ["C", 0.3333, 0.8333, 0.072], ["C", 0.1667, 1.0, 0.072], ["C", 0.3333, 0.3333, 0.072], ["C", 0.5, 0.6667, 0.072], ["C", 0.5, 0.1667, 0.072], ["C", 0.6667, 0.5, 0.072], ["C", 0.8333, 0.8333, 0.072], ["C", 0.6667, 1.0, 0.072], ["C", 0.8333, 0.3333, 0.072], ["C", 0.0, 0.6667, 0.072], ["C", 0.0, 0.1667, 0.072], ["Si", 0.1667, 0.5, 0.1154], ["Si", 0.3333, 0.8333, 0.1154], ["Si", 0.1667, 1.0, 0.1154], ["Si", 0.3333, 0.3333, 0.1154], ["Si", 0.5, 0.6667, 0.1154], ["Si", 0.5, 0.1667, 0.1154], ["Si", 0.6667, 0.5, 0.1154], ["Si", 0.8333, 0.8333, 0.1154], ["Si", 0.6667, 1.0, 0.1154], ["Si", 0.8333, 0.3333, 0.1154], ["Si", 0.0, 0.6667, 0.1154], ["Si", 0.0, 0.1667, 0.1154], ["C", 0.1667, 0.6667, 0.1299], ["C", 0.3333, 0.0, 0.1299], ["C", 0.1667, 0.1667, 0.1299], ["C", 0.3333, 0.5, 0.1299], ["C", 0.5, 0.8333, 0.1299], ["C", 0.5, 0.3333, 0.1299], ["C", 0.6667, 0.6667, 0.1299], ["C", 0.8333, 0.0, 0.1299], ["C", 0.6667, 0.1667, 0.1299], ["C", 0.8333, 0.5, 0.1299], ["C", 0.0, 0.8333, 0.1299], ["C", 0.0, 0.3333, 0.1299], ["Si", 0.1667, 0.6667, 0.1732], ["Si", 0.3333, 0.0, 0.1732], ["Si", 0.1667, 0.1667, 0.1732], ["Si", 0.3333, 0.5, 0.1732], ["Si", 0.5, 0.8333, 0.1732], ["Si", 0.5, 0.3333, 0.1732], ["Si", 0.6667, 0.6667, 0.1732], ["Si", 0.8333, 0.0, 0.1732], ["Si", 0.6667, 0.1667, 0.1732], ["Si", 0.8333, 0.5, 0.1732], ["Si", 0.0, 0.8333, 0.1732], ["Si", 0.0, 0.3333, 0.1732], ["C", 1.0, 0.5, 0.1875], ["C", 0.1667, 0.8333, 0.1875], ["C", 0.0, 0.0, 0.1875], ["C", 0.1667, 0.3333, 0.1875], ["C", 0.3333, 0.6667, 0.1875], ["C", 0.3333, 0.1667, 0.1875], ["C", 0.5, 0.5, 0.1875], ["C", 0.6667, 0.8333, 0.1875], ["C", 0.5, 1.0, 0.1875], ["C", 0.6667, 0.3333, 0.1875], ["C", 0.8333, 0.6667, 0.1875], ["C", 0.8333, 0.1667, 0.1875], ["Si", 1.0, 0.5, 0.2309], ["Si", 0.1667, 0.8333, 0.2309], ["Si", 0.0, 0.0, 0.2309], ["Si", 0.1667, 0.3333, 0.2309], ["Si", 0.3333, 0.6667, 0.2309], ["Si", 0.3333, 0.1667, 0.2309], ["Si", 0.5, 0.5, 0.2309], ["Si", 0.6667, 0.8333, 0.2309], ["Si", 0.5, 1.0, 0.2309], ["Si", 0.6667, 0.3333, 0.2309], ["Si", 0.8333, 0.6667, 0.2309], ["Si", 0.8333, 0.1667, 0.2309], ["C", 0.1667, 0.6667, 0.2454], ["C", 0.3333, 0.0, 0.2454], ["C", 0.1667, 0.1667, 0.2454], ["C", 0.3333, 0.5, 0.2454], ["C", 0.5, 0.8333, 0.2454], ["C", 0.5, 0.3333, 0.2454], ["C", 0.6667, 0.6667, 0.2454], ["C", 0.8333, 0.0, 0.2454], ["C", 0.6667, 0.1667, 0.2454], ["C", 0.8333, 0.5, 0.2454], ["C", 0.0, 0.8333, 0.2454], ["C", 0.0, 0.3333, 0.2454], ["H", 0.1667, 0.6667, 0.2699], ["H", 0.3333, 0.0, 0.2699], ["H", 0.1667, 0.1667, 0.2699], ["H", 0.3333, 0.5, 0.2699], ["H", 0.5, 0.8333, 0.2699], ["H", 0.5, 0.3333, 0.2699], ["H", 0.6667, 0.6667, 0.2699], ["H", 0.8333, 0.0, 0.2699], ["H", 0.6667, 0.1667, 0.2699], ["H", 0.8333, 0.5, 0.2699], ["H", 0.0, 0.8333, 0.2699], ["H", 0.0, 0.3333, 0.2699], ["Zr", 0.0626, 0.7146, 0.7519], ["O", 0.9836, 0.4905, 0.9609], ["O", 0.3045, 0.1809, 0.7373], ["O", 0.6796, 0.6878, 0.7169], ["O", 0.4669, 0.1566, 0.7795], ["O", 0.3923, 0.6241, 0.8941], ["O", 0.1285, 0.2717, 0.7193], ["O", 0.9937, 0.6514, 0.7986], ["O", 0.3396, 0.1664, 0.9639], ["O", 0.1449, 0.6956, 0.9058], ["Zr", 0.8616, 0.9288, 0.932], ["Zr", 0.557, 0.8135, 0.8704], ["Zr", 0.7374, 0.1108, 0.8146], ["O", 0.3088, 0.523, 0.837], ["O", 0.2507, 0.0407, 0.8321], ["O", 0.2942, 0.3084, 0.8043], ["O", 0.2299, 0.7532, 0.8436], ["O", 0.6918, 0.8454, 0.9611], ["O", 0.7865, 0.5112, 0.8436], ["Zr", 0.8838, 0.8452, 0.6967], ["O", 0.688, 0.3429, 0.6656], ["Zr", 0.3182, 0.8265, 0.6932], ["O", 0.9353, 0.1317, 0.9128], ["O", 0.2709, 0.027, 0.9046], ["O", 0.8523, 0.5362, 0.7492], ["Nb", 0.5221, 0.6628, 0.6969], ["Nb", 0.9564, 0.2963, 0.9302], ["O", 0.0501, 0.0702, 0.7737], ["Zr", 0.7718, 0.3931, 0.7066], ["O", 0.84, 0.6698, 0.9636], ["Zr", 0.9653, 0.1759, 0.7528], ["Zr", 0.1214, 0.4487, 0.7], ["O", 0.7727, 0.5447, 0.902], ["O", 0.3345, 0.6634, 0.6664], ["O", 0.1487, 0.811, 0.9608], ["O", 0.181, 0.2402, 0.8597], ["O", 0.7372, 0.851, 0.8913], ["O", 0.9256, 0.1476, 0.8301], ["O", 0.9989, 0.9919, 0.6652], ["Zr", 0.2, 0.5827, 0.8721], ["O", 0.0016, 0.4888, 0.6676], ["O", 0.838, 0.1812, 0.9637], ["Zr", 0.6898, 0.0241, 0.6965], ["O", 0.5984, 0.9188, 0.8315], ["Nb", 0.7897, 0.4952, 0.795], ["Zr", 0.3128, 0.1782, 0.8733], ["O", 0.3571, 0.9668, 0.7264], ["O", 0.8427, 0.0017, 0.7174], ["O", 0.821, 0.1549, 0.6648], ["O", 0.1715, 0.6526, 0.722], ["O", 0.04, 0.4277, 0.8481], ["O", 0.656, 0.1739, 0.7196], ["O", 0.3383, 0.6581, 0.9609], ["O", 0.3548, 0.5133, 0.7155], ["Zr", 0.8046, 0.7084, 0.8729], ["O", 0.9318, 0.3476, 0.7221], ["O", 0.4833, 0.4766, 0.9619], ["O", 0.5473, 0.2438, 0.9045], ["O", 0.4613, 0.8973, 0.895], ["O", 0.9725, 0.8123, 0.8445], ["O", 0.6718, 0.8337, 0.6662], ["O", 0.6961, 0.2111, 0.853], ["Zr", 0.326, 0.5009, 0.9326], ["O", 0.1527, 0.3416, 0.9616], ["O", 0.8404, 0.6771, 0.6669], ["O", 0.9431, 0.8137, 0.9105], ["O", 0.0097, 0.0069, 0.9642], ["Nb", 0.1355, 0.8338, 0.8247], ["O", 0.1793, 0.834, 0.6651], ["O", 0.6114, 0.6542, 0.8513], ["Nb", 0.1096, 0.3205, 0.8261], ["O", 0.3722, 0.3474, 0.9115], ["O", 0.5095, 0.8256, 0.7122], ["Nb", 0.7061, 0.3566, 0.8748], ["Zr", 0.9606, 0.6436, 0.9321], ["O", 0.5045, 0.3388, 0.8542], ["O", 0.0696, 0.3414, 0.785], ["O", 0.0163, 0.8287, 0.7256], ["Zr", 0.3197, 0.3068, 0.6994], ["O", 0.7683, 0.088, 0.7712], ["O", 0.1838, 0.3475, 0.6655], ["O", 0.4679, 0.9892, 0.9607], ["O", 0.1848, 0.8917, 0.7817], ["Nb", 0.4854, 0.3028, 0.9394], ["Zr", 0.3223, 0.8943, 0.9255], ["Zr", 0.4713, 0.4746, 0.8273], ["O", 0.652, 0.3458, 0.9634], ["Nb", 0.4787, 0.1601, 0.7384], ["O", 0.6215, 0.5081, 0.794], ["Zr", 0.2464, 0.1212, 0.7845], ["O", 0.5006, 0.9859, 0.6662], ["O", 0.5644, 0.3527, 0.7196], ["O", 0.494, 0.5053, 0.6665], ["O", 0.3326, 0.1821, 0.6669], ["O", 0.7558, 0.3154, 0.7967], ["O", 0.8496, 0.3528, 0.9051], ["O", 0.1359, 0.4343, 0.9094]]}, "definitions": "The barrier for holes is the channel's valence edge less the insulator's, and that for electrons is the insulator's conduction edge less the channel's. By our own rule, the glass's valence edge passes over one filled level for every 20 anions, which in oxides usually puts it 0.2 to 0.7 eV under the highest, and with nitrogen can put it further. Its conduction edge passes over up to as many empty levels that are spread over fewer than ten atoms.", "run_times": ["r²SCAN and HSE06 on the channel's crystal (8 atoms): 8 s on 16 vCPUs (Intel Xeon).", "melt, quench and vibrations of the glass with PET-MAD, 6 runs (104 atoms): 1,535 to 2,185 s each on 4 vCPUs (AMD EPYC).", "r²SCAN relaxation of the glass in the DFT code, 6 runs (104 atoms): 171 to 678 s each on 16 vCPUs (AMD EPYC, Intel Xeon).", "levels of the glass in the DFT code, once with HSE06 and twice with dielectric-dependent PBE0, 6 runs (104 atoms): 225 to 460 s each on 16 vCPUs (AMD EPYC, Intel Xeon).", "melt and quench of the insulator on the channel with PET-MAD, 10 runs (265 atoms): 949 to 1,619 s each on 16 vCPUs (AMD EPYC).", "r²SCAN relaxation of the stack in the DFT code, 10 runs (361 atoms): 207 to 441 s each on 16 vCPUs (AMD EPYC, Intel Xeon)."]}